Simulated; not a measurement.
{"formula": "HgTe", "space_group": "P3_221", "property": "point defect", "of": {"defect": "Hg vacancy"}, "method": {"name": "r²SCAN+rVV10 supercell at one k-point, searched from several starting structures in PBEsol, corrected for its size, and set against HSE06's band edges", "program": "VASP 6.6.1, with our DFT code for the band edges and the permittivity, and pydefect 0.10.1 for the correction", "known_error": "This sort of defect wasn't checked systematically, but donors' levels deeper than 0.1 eV were 0.4 eV from measured ones on average, and anion vacancies' 0.6 eV; formation energies were 0.5 eV off for Schottky and Frenkel pairs, nearly all in halides, and a like calculation of neutral oxygen vacancies was 0.8 eV off."}, "notes": ["Charges from +2 to −2 were calculated, in a supercell of 54 atoms whose images lie 13.0 Å apart. There, at one mean-value k-point, away from Γ, VASP relaxed 22 defect structures with PBEsol, and then, with r²SCAN+rVV10, the best at each charge that the defect held. A relaxation stops, often at its first step in the second functional, once it is predicted to gain under 4 meV more in the first or 8 meV in the second, and that gain is counted. One that runs out of steps may have up to 50 meV left. The size correction (after Kumagai and Oba) uses a static permittivity of 28 to 42 by axis.", "At a charge of 0 or above, the vacancy's holes can bond the anions around it in many ways. So further starting structures brought those anions together, or moved one towards the empty site. The most promising new structures, if any, were also relaxed in r²SCAN+rVV10, and count where it finds them clearly lower. A still lower one isn't ruled out.", "Only the nearest neighbours are listed, so longer bonds may be left out.", "The remaining notes are on the crystal's structure and ground state.", "Without spin–orbit coupling, a narrow gap in r²SCAN+rVV10 of a compound of Sb, Te, Hg or Tl can be too wide as well as too narrow."], "structure": {"cell": {"a": 4.558, "c": 10.284}, "sites": [["Hg", "3a", 0.3374, 0, "2/3"], ["Te", "3b", 0.4695, 0, "1/6"]], "relaxed_in": "r²SCAN+rVV10", "starting_structure": "a calculated one from the Materials Project"}, "values": {"host_band_gap_eV": 0.95, "stable_charges": [0, -2], "transition_levels": [{"charges": "0/-2", "above_valence_band_eV": 0.28, "below_conduction_band_eV": 0.68}], "formation_energy_with_fermi_level_at_valence_band_top_eV": {"+2": 0.95, "+1": 1.42, "0": 0.79, "-2": 1.34}, "formation_energy_with_fermi_level_in_mid_gap_eV": 0.39, "growth_for_these_energies": {"favours_the_defect": "most", "chemical_potentials_from_elements_at_0_K_eV": {"Hg": -0.3}, "in_equilibrium_with": ["elemental Te"]}, "opposite_growth": {"chemical_potentials_from_elements_at_0_K_eV": {"Hg": 0.0}, "in_equilibrium_with": ["elemental Hg"], "adds_to_formation_energy_eV": 0.3}}, "ground_state": {"method": "r²SCAN+rVV10", "program": "our DFT code", "energy_above_hull_meV_per_atom": 9, "magnetic_order": "none"}, "notes_on_the_results": {"notes": ["Aligned by the mean electrostatic potential, HSE06's valence-band top lies 0.18 eV below r²SCAN+rVV10's, and its conduction-band bottom 0.11 eV above r²SCAN+rVV10's, whose gap is 0.66 eV with the supercell's settings. These values leave out spin–orbit coupling, which narrows the ground state's gap by 0.04 eV. Unless it is said below, a deep level stays put while those edges move, so its depth changes by that edge's shift.", "The level (0/−2) takes more than one electron at once (negative U), and there the charge −1 lies 0.24 eV higher by a hydrogen-like estimate. No positive state was found to be stable in the gap (though the crossing (+2/0) lies only 0.08 eV inside the valence band).", "At a charge of −2, its 4 nearest Te (at first 2.73 to 3.19 Å away) move about 0.15 Å inwards. At a charge of 0, one Hg atom nearby moves 1.2 Å towards the site, and then has 4 Te at 2.70 to 3.24 Å, while 2 other Hg atoms move 0.8 to 1.0 Å, and two Te have formed a bond of 2.79 Å.", "At a charge of +2 it or the atoms near it can rearrange, but the best such structure that was found misses being stable by 0.16 eV where it comes nearest: one Te atom nearby moves 2.5 Å, into the empty site, and then has 2 Te at 2.76 to 2.81 Å.", "With the Fermi level less than 0.28 eV below the conduction-band bottom its energy is below zero, so it would form until it had pushed the Fermi level back.", "The remaining notes are on the crystal's structure and ground state.", "The crystal lies 9 meV per atom above another structure of this formula, a measured one (COD 1537778) in space group F-43m."]}, "run_times": {"this_property": ["Our DFT code, r²SCAN single point, 2 runs (6 atoms): 9 s (75 k-points) and 18 s (243 k-points) on 4 vCPUs (Intel Xeon Platinum 8488C).", "Our DFT code, r²SCAN single point with band energies, 3 runs (6 atoms, 144 k-points): from 12 s (bands at 18 k-points) to 29 s (bands at 113 k-points) on 4 vCPUs, summing to 59 s.", "Our DFT code, HSE06 single point with band energies (6 atoms, 108 k-points, bands at 4 k-points): 56 s on 16 vCPUs (AMD EPYC).", "Our DFT code, r²SCAN DFPT Γ-point phonons, permittivity and Born charges with their ground state (6 atoms, 144 k-points, 576-point k-mesh for the density and further k-points of its own for the field's response): 76 s on 16 vCPUs (AMD EPYC).", "pydefect, finite-size charge corrections, 19 runs: 2 to 3 s each on 4 vCPUs, summing to 44 s.", "Its runs, timed or not, include those on the perfect crystal, and any on an element, but not those behind its hull of competing phases."]}}